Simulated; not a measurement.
{"formula": "Rb3BP2", "space_group": "C2/c", "property": "electric field gradients and quadrupole couplings", "method": {"name": "r²SCAN+rVV10", "program": "dft", "known_error": "In our tests on 74 crystals, 83 quadrupole couplings of various elements lay typically 10% from the measured ones, and within 25% four times in five, though small ones can be far off."}, "notes": ["The gradients are for atoms at rest. Vzz is the tensor's principal value of largest size. A coupling is the size of eQVzz/h, for the isotope's tabulated quadrupole moment Q (Stone, IAEA, INDC(NDS)-0833, 2021). A site's number counts its element's sites in the structure's order.", "The remaining notes are on the crystal's structure and ground state.", "The gap in r²SCAN+rVV10 is typically 20 to 30% too narrow, by our tests."], "caution": "Some of these results are doubtful; see the notes after them.", "values": {"sites": {"Rb1": {"Vzz_1e21_V_per_m2": -2.85, "asymmetry": 0.97, "isotope": "87Rb", "quadrupole_coupling_size_MHz": 9.21, "highest_NQR_line_MHz": 5.28}, "Rb2": {"Vzz_1e21_V_per_m2": 3.25, "asymmetry": 0.29, "isotope": "87Rb", "quadrupole_coupling_size_MHz": 10.5, "highest_NQR_line_MHz": 5.31}, "B": {"Vzz_1e21_V_per_m2": -2.92, "asymmetry": 0.01, "Vzz_axis": "towards a neighbouring P", "isotope": "11B", "quadrupole_coupling_size_MHz": 2.86, "highest_NQR_line_MHz": 1.43}, "P": {"Vzz_1e21_V_per_m2": -2.09, "asymmetry": 0.18}}}, "structure": {"cell": {"a": 9.472, "b": 9.154, "c": 9.412, "beta": 110.79}, "sites": [["Rb", "4e", 0, 0.1545, 0.25], ["Rb", "8f", 0.2069, 0.4493, 0.9836], ["B", "4e", 0, 0.7829, 0.25], ["P", "8f", 0.1221, 0.22, 0.6447]], "relaxed_in": "r²SCAN+rVV10", "starting_structure": "a measured one from the Crystallography Open Database"}, "ground_state": {"method": "r²SCAN+rVV10", "program": "dft", "energy_above_hull_meV_per_atom": 0, "magnetic_order": "none"}, "notes_on_the_results": {"notes": ["By Löwdin's projections, B's p orbital along the axis of Vzz holds 1.00 electrons, and the two across it 0.80 each on average. These counts move charge from anions to cations, so they compare only between sites with like neighbours, and to about 0.03 electron. In our tests an imbalance of under 0.2 electron followed the gradient poorly.", "Where the asymmetry is near 1, Vzz's sign and axis say little."]}, "run_times": {"this_property": ["r²SCAN+rVV10 single point with electric field gradients (12 atoms, 96 k-points): 7 s on 16 vCPUs (AMD EPYC).", "r²SCAN+rVV10 single point (12 atoms, 96 k-points): 9 s on 16 vCPUs (AMD EPYC).", "Together these used 4.3 vCPU-minutes."]}}